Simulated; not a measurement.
{"formula": "C4H18Ca2Cl4O8", "space_group": "P2_1/c", "property": "one free layer's structure and bands, and the energy to peel it off the crystal", "method": {"name": "r²SCAN+rVV10, with HSE06 for the gap that is marked so", "program": "dft", "known_error": "In our tests its exfoliation energies lay within the wide scatter of measurements for three crystals and 35% under the one measurement for a fourth, the gaps of 11 monolayers were on average a fifth narrower than tunnelling spectra give on a substrate (which itself narrows them), and the ionisation energies of three dichalcogenides were within 0.15 eV of the usual values on a substrate, so that with the narrow gaps their affinities came out 0.4 to 0.6 eV too large, while wide-gap BN's ionisation energy was 1.5 eV too small. Those tests were all without HSE06."}, "notes": ["Energies are for each Å² that the layer has in the crystal.", "The layer's values leave out spin–orbit coupling.", "The shortest contact between the crystal's layers is H–H.", "The layer was relaxed with about 14 Å of vacuum between its images, keeping its symmetry, and wasn't tested for distortions or unstable vibrations. Its cell is converged to about 0.3% by its stress, with any steps made between relaxations in fixed cells.", "The space group and the ground state are the bulk crystal's, as are the sizes of the errors in the later notes, though their warnings about the method hold for the layer too.", "The remaining notes are on the crystal's structure and ground state.", "The gap in r²SCAN+rVV10 is typically 20 to 30% too narrow, by our tests."], "caution": "Some of these results are doubtful; see the notes after them.", "values": {"exfoliation_energy_meV_per_Å2": 23.0, "exfoliation_energy_meV_per_atom": 40, "exfoliation_energy_without_relaxing_the_layer_meV_per_Å2": 40.8, "layer_band_gap_eV": 5.66, "layer_gap_is_direct": true, "layer_valence_top_at": "Γ", "layer_conduction_bottom_at": "Γ", "layer_band_gap_hse06_eV": 6.4, "layer_ionisation_energy_eV": 6.65, "layer_electron_affinity_eV": 0.99, "layer_magnetic_order": "none", "layer_thickness_between_outermost_nuclei_Å": 5.8, "layer_strain_when_freed_percent": {"least": -3.7, "greatest": -1.6}, "layer_spacing_in_the_crystal_Å": 6.09, "shortest_contact_between_layers_Å": 2.02}, "structure": {"free_layer": {"layer_group_in_its_standard_setting": "p2_1/b11", "cell": {"a": 5.813, "b": 20.18, "gamma": 90.0}, "columns": ["element", "x", "y", "height_Å"], "atoms": [["Ca", 0.1915, 0.3475, -0.323], ["Ca", 0.3085, 0.8475, -0.323], ["Ca", 0.6915, 0.1525, 0.323], ["Ca", 0.8085, 0.6525, 0.323], ["H", 0.0499, 0.8315, -2.898], ["H", 0.4501, 0.3315, -2.898], ["H", 0.543, 0.5029, -2.351], ["H", 0.957, 0.0029, -2.351], ["H", 0.0519, 0.6587, -2.177], ["H", 0.4481, 0.1587, -2.177], ["H", 0.0567, 0.0856, -2.146], ["H", 0.4433, 0.5856, -2.146], ["H", 0.5872, 0.2876, -1.913], ["H", 0.9128, 0.7876, -1.913], ["H", 0.6235, 0.0328, -1.633], ["H", 0.8765, 0.5328, -1.633], ["H", 0.2457, 0.6881, -1.295], ["H", 0.2543, 0.1881, -1.295], ["H", 0.6623, 0.4095, -1.068], ["H", 0.8377, 0.9095, -1.068], ["H", 0.2422, 0.0188, -0.464], ["H", 0.2578, 0.5188, -0.464], ["H", 0.7422, 0.4812, 0.464], ["H", 0.7578, 0.9812, 0.464], ["H", 0.1623, 0.0905, 1.068], ["H", 0.3377, 0.5905, 1.068], ["H", 0.7457, 0.8119, 1.295], ["H", 0.7543, 0.3119, 1.295], ["H", 0.1235, 0.4672, 1.633], ["H", 0.3765, 0.9672, 1.633], ["H", 0.0872, 0.2124, 1.913], ["H", 0.4128, 0.7124, 1.913], ["H", 0.5567, 0.4144, 2.146], ["H", 0.9433, 0.9144, 2.146], ["H", 0.5519, 0.8413, 2.177], ["H", 0.9481, 0.3413, 2.177], ["H", 0.043, 0.9971, 2.351], ["H", 0.457, 0.4971, 2.351], ["H", 0.5499, 0.6685, 2.898], ["H", 0.9501, 0.1685, 2.898], ["C", 0.5432, 0.5459, -1.69], ["C", 0.9568, 0.0459, -1.69], ["C", 0.0587, 0.0294, -0.341], ["C", 0.4413, 0.5294, -0.341], ["C", 0.5587, 0.4706, 0.341], ["C", 0.9413, 0.9706, 0.341], ["C", 0.0432, 0.9541, 1.69], ["C", 0.4568, 0.4541, 1.69], ["O", 0.0674, 0.8034, -2.125], ["O", 0.4326, 0.3034, -2.125], ["O", 0.7272, 0.0705, -1.514], ["O", 0.7728, 0.5705, -1.514], ["O", 0.1137, 0.6583, -1.284], ["O", 0.3863, 0.1583, -1.284], ["O", 0.5286, 0.4129, -0.473], ["O", 0.9714, 0.913, -0.473], ["O", 0.0286, 0.0871, 0.473], ["O", 0.4714, 0.5871, 0.473], ["O", 0.6137, 0.8417, 1.284], ["O", 0.8863, 0.3417, 1.284], ["O", 0.2272, 0.4295, 1.514], ["O", 0.2728, 0.9295, 1.514], ["O", 0.5674, 0.6966, 2.125], ["O", 0.9326, 0.1966, 2.125], ["Cl", 0.5249, 0.9294, -2.042], ["Cl", 0.9751, 0.4294, -2.042], ["Cl", 0.5837, 0.7416, -1.302], ["Cl", 0.9163, 0.2416, -1.302], ["Cl", 0.0837, 0.7584, 1.302], ["Cl", 0.4163, 0.2584, 1.302], ["Cl", 0.0249, 0.5706, 2.042], ["Cl", 0.4751, 0.0706, 2.042]], "relaxed_in": "r²SCAN+rVV10"}, "bulk_crystal": {"cell": {"a": 6.101, "b": 5.909, "c": 20.962, "beta": 93.91}, "sites": [["Ca", "4e", 0.0571, 0.168, 0.35], ["H", "4e", 0.0813, 0.2237, 0.0298], ["H", "4e", 0.1938, 0.6176, 0.4139], ["H", "4e", 0.1953, 0.2641, 0.6915], ["H", "4e", 0.2847, 0.5562, 0.2928], ["H", "4e", 0.3329, 0.5997, 0.0678], ["H", "4e", 0.3528, 0.0076, 0.0914], ["H", "4e", 0.3486, 0.1324, 0.6481], ["H", "4e", 0.3685, 0.5907, 0.5117], ["H", "4e", 0.4693, 0.1209, 0.7945], ["C", "4e", 0.0519, 0.0411, 0.0323], ["C", "4e", 0.2637, 0.58, 0.5517], ["O", "4e", 0.0925, 0.4911, 0.4185], ["O", "4e", 0.2031, 0.1311, 0.6645], ["O", "4e", 0.2047, 0.6969, 0.071], ["O", "4e", 0.331, 0.0859, 0.8129], ["Cl", "4e", 0.2034, 0.6014, 0.7436], ["Cl", "4e", 0.3709, 0.5782, 0.9162]], "relaxed_in": "r²SCAN+rVV10", "starting_structure": "a measured one from the Crystallography Open Database"}}, "ground_state": {"method": "r²SCAN+rVV10", "program": "dft", "energy_above_hull_meV_per_atom": 89, "magnetic_order": "none"}, "notes_on_the_results": {"notes": ["The layer changes its shape when it's freed, with atoms moving by up to 1.0 Å.", "Where the edges lie is less sure than the gap, since other valleys may come close.", "In HSE06, by the DFT code, at the same positions and without spin–orbit coupling, the layer's gap is 6.40 eV, direct or nearly so. The crystal's gap in HSE06 is 6.79 eV.", "The lowest empty level lies so near the vacuum's that it may be a diffuse state, which spreads out from the layer's faces. Its depth, and so the gap and the affinity, can depend much on the functional."]}, "run_times": {"this_property": ["r²SCAN+rVV10 single point, 21 runs (72 atoms): from 16 s (40 k-points) to 31 s (8 k-points, cell with vacuum) on 16 vCPUs (AMD EPYC), summing to 8.0 min.", "r²SCAN+rVV10 relaxation in a fixed cell, 9 runs (72 atoms): from 36 s (40 k-points, 9 steps) to 2.1 min (40 k-points, 22 steps) on 16 vCPUs (AMD EPYC), summing to 10 min.", "r²SCAN+rVV10 single point with band energies, 2 runs (72 atoms, 8 k-points, cell with vacuum): 54 s (bands at 15 k-points) and 63 s (bands at 21 k-points) on 16 vCPUs (AMD EPYC).", "HSE06 single point with band energies (72 atoms, 3 k-points, bands at 1 k-point, cell with vacuum): 47 s on 32 vCPUs (AMD EPYC).", "HSE06 single point (72 atoms, 12 k-points): 25 s on 32 vCPUs (AMD EPYC).", "Together these used 6.0 vCPU-hours."]}}